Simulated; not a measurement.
{"formula": "MgS", "space_group": "R3m", "property": "a calculation that gave no result", "of": {"calculation": "a switching path"}, "method": {"name": "a switching path, for the crystal as relaxed in r²SCAN", "program": "The DFT code for the ground state"}, "notes": ["The remaining notes are on the crystal's structure and ground state.", "The gap in r²SCAN is typically 20 to 30% too narrow, by our tests."], "structure": {"cell": {"a": 4.022, "c": 48.572}, "sites": [["Mg", "3a", 0, 0, 0], ["Mg", "3a", 0, 0, 0.1332], ["Mg", "3a", 0, 0, 0.2663], ["Mg", "3a", 0, 0, 0.3999], ["Mg", "3a", 0, 0, 0.5331], ["S", "3a", 0, 0, 0.0505], ["S", "3a", 0, 0, 0.1837], ["S", "3a", 0, 0, 0.317], ["S", "3a", 0, 0, 0.4505], ["S", "3a", 0, 0, 0.5836]], "relaxed_in": "r²SCAN", "starting_structure": "a calculated one from the Alexandria database"}, "ground_state": {"method": "r²SCAN", "program": "dft", "energy_above_hull_meV_per_atom": 24, "magnetic_order": "none"}, "notes_on_the_results": {"notes": ["The polarisation would be the change from a reference, a non-polar structure halfway to the reversed crystal, and each near one that DFT was given couldn't be relaxed, or changed too far as it relaxed. The search went on to far references, which take a large shear, or a shift of over 1.2 Å for some atom or 0.56 Å as a root mean square, but any that DFT was given couldn't be relaxed, or changed too far as it relaxed. Of three far references that were found, DFT was given only the nearest two.", "The remaining notes are on the crystal's structure and ground state.", "The crystal lies 24 meV per atom above another structure of this formula, a measured one (COD 9008672) in space group Fm-3m."]}, "run_times": {"this_calculation": ["r²SCAN relaxation, 6 runs (10 atoms): from 9 s (64 k-points, 4 steps) to 16 s (48 k-points, 11 steps) on 4 vCPUs (AMD EPYC), summing to 74 s.", "r²SCAN relaxation, 3 runs (10 atoms, 200 k-points, 2 steps): 4 to 7 s each on 16 vCPUs (AMD EPYC), summing to 18 s.", "The learned potential PET-OMat, screening of polarisation-switching paths (10 atoms, 3 paths): 16 s on 4 vCPUs (AMD EPYC).", "Together these used 11 vCPU-minutes."]}}